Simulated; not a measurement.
{"formula": "VPd6Al", "space_group": "P4/mmm", "property": "electric field gradients and quadrupole couplings", "method": {"name": "r²SCAN", "program": "our DFT code", "known_error": "In our tests on 74 crystals, none a known magnet or with a U, 83 quadrupole couplings lay typically 10% from the measured ones, but small ones can be far off, and in four salts with nearly degenerate d orbitals Fe's Mössbauer splittings were mostly 1.6 to 3 times too large."}, "notes": ["The gradients are for atoms at rest. Vzz is the tensor's principal value of largest size. A coupling is the size of eQVzz/h, for the isotope's tabulated quadrupole moment Q (Stone, IAEA, INDC(NDS)-0833, 2021). A site's number counts its element's sites in the structure's order.", "The gradients are those of the magnetic state, whose order, uneven filling of the orbitals or slight distortion can give a site a gradient or an asymmetry that the structure's symmetry forbids. Where it makes a site's atoms differ, the largest is given. An NQR line leaves out the hyperfine field of that order, which would split it.", "The remaining notes are on the crystal's structure and ground state.", "r²SCAN can give a metal moments that are too large, or that the real one lacks, and can choose the wrong order."], "caution": "Some of these results are doubtful; see the notes after them.", "structure": {"cell": {"a": 3.866, "c": 7.754}, "sites": [["V", "1a", 0, 0, 0], ["Pd", "1c", 0.5, 0.5, 0], ["Pd", "1d", 0.5, 0.5, 0.5], ["Pd", "4i", 0, 0.5, 0.2488], ["Al", "1b", 0, 0, 0.5]], "relaxed_in": "r²SCAN", "starting_structure": "a calculated one from the Alexandria database"}, "values": {"sites": {"V": {"Vzz_1e21_V_per_m2": -1.73, "asymmetry": 0.0, "isotope": "51V", "quadrupole_coupling_size_MHz": 2.17, "highest_NQR_line_MHz": 0.465}, "Pd1": {"Vzz_1e21_V_per_m2": -8.51, "asymmetry": 0.0, "isotope": "105Pd", "quadrupole_coupling_size_MHz": 136, "highest_NQR_line_MHz": 40.7}, "Pd2": {"Vzz_1e21_V_per_m2": -5.95, "asymmetry": 0.0, "isotope": "105Pd", "quadrupole_coupling_size_MHz": 95.0, "highest_NQR_line_MHz": 28.5}, "Pd3": {"Vzz_1e21_V_per_m2": -6.47, "asymmetry": 0.01, "isotope": "105Pd", "quadrupole_coupling_size_MHz": 103, "highest_NQR_line_MHz": 31.0}, "Al": {"Vzz_1e21_V_per_m2": 0.08, "asymmetry": 0.0, "Vzz_axis": "along c", "isotope": "27Al", "quadrupole_coupling_size_MHz": 0.293, "highest_NQR_line_MHz": 0.088}}}, "ground_state": {"method": "r²SCAN", "program": "our DFT code", "energy_above_hull_meV_per_atom": 2, "magnetic_order": "antiferromagnetic"}, "notes_on_the_results": {"notes": ["By Löwdin's projections, Al's p orbital along the axis of Vzz holds 0.70 electrons, and the two across it 0.67 each on average. These counts move charge from anions to cations, so they compare only between sites with like neighbours, and to about 0.03 electron. In our tests an imbalance of under 0.2 electron followed the gradient poorly.", "The gradient at Pd1, Pd2 and Pd3 is what is left of large parts that cancel. In our repeats of gradients over 0.3 × 10²¹ V/m² that passed our other checks, our DFT code's and VASP's sizes differed by over a quarter at 3 of 36 sites of Pd and 12 of 55 of Pt.", "At V, Pd1, Pd2 and Pd3, a coarser mesh of k-points may change the gradient by up to a quarter, or by 0.04 × 10²¹ V/m² where it is small."]}, "run_times": {"this_property": ["Our DFT code, r²SCAN single point with electric field gradients, 2 runs (16 atoms, spin-polarised): 24 s (392 k-points) and 47 s (800 k-points) on 16 vCPUs (AMD EPYC).", "Our DFT code, r²SCAN single point (16 atoms, 392 k-points, spin-polarised): 31 s on 16 vCPUs (AMD EPYC).", "Together these used 27 vCPU-minutes."]}}